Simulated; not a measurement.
{"formula": "MoS2", "space_group": "R3m", "property": "spin–orbit splittings at the band edges", "method": {"name": "r²SCAN with spin–orbit coupling", "program": "dft", "known_error": "In our tests on 11 semiconductors with no atom heavier than tellurium, r²SCAN's split-off energies were typically 5% under the measured ones (in Carrier and Wei, arXiv:cond-mat/0403409), while its gaps are usually too narrow, and its spin splittings have had only one test against measurement (Sakano et al., arXiv:1205.3005)."}, "notes": ["The bands, and so the gap, were made self-consistent with spin–orbit coupling, with no atom moved.", "Coordinates of k are in the reciprocal axes of the conventional cell."], "caution": "The crystal's structure or ground state is in some doubt; see the notes after the results.", "structure": {"cell": {"a": 3.175, "c": 18.585}, "sites": [["Mo", "3a", 0, 0, 0], ["S", "3a", 0, 0, 0.2497], ["S", "3a", 0, 0, 0.417]], "relaxed_in": "r²SCAN+rVV10", "starting_structure": "a measured one from the Crystallography Open Database"}, "values": {"r²SCAN_gap_without_the_coupling_eV": 1.03, "r²SCAN_gap_with_the_coupling_eV": 1.01, "valence_top_at": "zone-boundary point k = (0, 0, 1.5)", "conduction_bottom_at": "near k = (0.18, 0.18, 0)", "valence_spin_splitting_meV": 0, "valence_spin_splitting_coefficient_α_eV_Å": "under 0.05", "conduction_spin_splitting_meV": 54}, "ground_state": {"method": "r²SCAN+rVV10", "program": "dft", "energy_above_hull_meV_per_atom": 0, "magnetic_order": "none"}, "notes_on_the_results": {"notes": ["Without the coupling, neither edge is a threefold level that lies clear of the other bands, so no split-off energy is given.", "Spins at the valence edge: the band's two branches lie within 1 meV of each other. Near the zone-boundary point k = (0, 0, 1.5) they have no splitting that is linear in k, or one with a coefficient under 0.05 eV Å.", "Spins at the conduction edge: the band's two branches lie 54 meV apart. The edge is a valley away from the k-points at which time reversal makes them meet, so it has no Rashba coefficient.", "The remaining notes are on the crystal's structure and ground state.", "At its size, the gap in r²SCAN+rVV10 is typically 20 to 40% too narrow, by our tests, and can be under half the real one."]}, "run_times": {"this_property": ["r²SCAN single point, 2 runs (3 atoms): 2 s (196 k-points) and 5 s (722 k-points) on 4 vCPUs (Intel Xeon).", "r²SCAN single point with band energies, 2 runs (3 atoms, 196 k-points): 3 s (bands at 38 k-points) and 8 s (bands at 151 k-points) on 4 vCPUs.", "r²SCAN+SOC single point with band energies (3 atoms, 196 k-points, with a search for the band edges): 21 s on 4 vCPUs (Intel Xeon).", "Together these used 2.6 vCPU-minutes."]}}